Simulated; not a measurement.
{"formula": "Y4Ru3Ga", "space_group": "P4/mmm", "property": "optical response and colour of a metal", "method": {"name": "r²SCAN", "program": "dft", "known_error": "In our tests on 21 metals, its reflectance near 633 nm missed the measured one by 4 percentage points in the median, but by 19 to 28 in copper, TiN and AuAl₂, and in an earlier test by 38 in VN."}, "notes": ["The spectrum is that of independent particles, without local fields or spin–orbit coupling. The free electrons' damping isn't calculated, but taken as 0.1 eV. The transitions between bands are smeared by 0.1 eV, and their lifetimes, which would smooth peaks and dips, are left out.", "A reflectance is a flat surface's at normal incidence, and the colour is that of its mirror reflection in daylight. They and ε are means over polarisations. The film is free-standing and has that mean ε, and the sunlight is AM1.5G. The sphere is far smaller than the wavelength, and a value for a range is a mean over photon energy. The dip is the lowest clear local minimum from 390 to 750 nm, and its place is only rough.", "The lowest plasmon is taken as the first energy at which ε₁ rises through zero with an ε₂ under 2, or under 5 if that zero is sharp. The strongest peak of energy loss can lie far higher. Over 8 eV ε₁ often grazes zero, so the plasmon can be many eV wide, and another zero could have counted. Its energy hasn't been tested against measurement."], "structure": {"cell": {"a": 4.844, "c": 6.93}, "sites": [["Y", "4i", 0, 0.5, 0.241], ["Ru", "1a", 0, 0, 0], ["Ru", "1b", 0, 0, 0.5], ["Ru", "1c", 0.5, 0.5, 0], ["Ga", "1d", 0.5, 0.5, 0.5]], "relaxed_in": "r²SCAN", "starting_structure": "a calculated one from the Alexandria database"}, "values": {"unscreened_plasma_energy_of_free_electrons_eV": 4.95, "least_unscreened_plasma_energy_over_polarisations_eV": 4.81, "polarisation_of_plasmon_and_onset": "none, as they are those of the mean ε", "lowest_plasmon_eV": 11.63, "interband_onset_eV": null, "reflectance_percent": {"450 nm": 42, "550 nm": 48, "633 nm": 55, "650 nm": 56}, "permittivity_at_633_nm": {"ε1": -3.6, "ε2": 16}, "dip_in_reflectance": {"wavelength_nm": 470, "reflectance_percent": 41}, "interband_ε2": {"0.5 eV": 50, "0.75 eV": 30, "1 eV": 27, "1.25 eV": 24, "1.5 eV": 19, "2 eV": 15, "3 eV": 12, "5 eV": 10}, "plasmonic_quality_−ε1/ε2_at_633_nm": 0.22, "colour_CIELAB": {"L*": 75, "a*": 4, "b*": 7, "C*": 8}, "sunlight_absorbed_by_an_opaque_piece_percent": 42, "daylight_through_a_10_nm_film_percent": 33, "width_of_hyperbolic_range_eV": 0.0, "absorption_of_a_small_sphere_in_water_um2_per_um3": {"400 to 700 nm": 18, "700 to 1350 nm": 6.4}, "mean_interband_ε2_from_800_to_2500_nm": 28}, "ground_state": {"method": "r²SCAN", "program": "dft", "energy_above_hull_meV_per_atom": 46, "magnetic_order": "none"}, "notes_on_the_results": {"notes": ["The free electrons' plasma energy is 4.95 eV (4.8 across c and 5.2 along c). The mean ε₁ first rises through zero at 2.36 eV, but with an ε₂ of 12 that is too damped to count as a plasmon. The lowest zero that is sharp, or has little loss, is the plasmon at 11.63 eV.", "Up to 8 eV, the mean ε₂ of the transitions between bands has a local peak of 15 at 3.8 eV. It is already over 1 at 0.3 eV, the lowest energy that is looked at, so no onset is given. A clear window, in which it stays under 1 just above the plasmon, is looked for only where the plasmon lies under 5 eV.", "At 633 nm, depending on the polarisation, it reflects 54% across c and 57% along c, a contrast of 3 points.", "The absorption of a small sphere of it in water has no strong, clear peak between 0.5 and 5 eV, but rises to 53 μm² per μm³ by 5 eV. The sphere's plasmon needs ε₁ near −3.5 and a small ε₂.", "From 2.24 eV to 2.50 eV, ε₁ is negative for one polarisation and positive for another, and that is the widest of several such stretches. But to count as hyperbolic it has to be larger in size than ε₂ in both, and no such range is 0.05 eV wide. Within that stretch it comes nearest at 2.43 eV, where ε is 1.5 + 13i across c and −1.2 + 9.6i along c."]}, "run_times": {"this_property": ["r²SCAN single point with independent-particle optics (8 atoms, 392 k-points, 196-point k-mesh for the optics, 136 bands, k·p interpolation between the k-points): 55 s on 4 vCPUs (AMD EPYC)."]}}